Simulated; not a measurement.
{"formula": "La8C3N", "space_group": "P6_3mc", "property": "electric field gradients and quadrupole couplings", "method": {"name": "r²SCAN", "program": "dft", "known_error": "These runs use the DFT code's usual PAW data, as the ground state did."}, "notes": ["The gradients are for atoms at rest. Vzz is the tensor's principal value of largest size. A coupling is the size of eQVzz/h, for the isotope's tabulated quadrupole moment Q (Stone, IAEA, INDC(NDS)-0833, 2021). A site's number counts its element's sites in the structure's order.", "The gradients are those of the magnetic state, whose order, uneven filling of the orbitals or slight distortion can give a site a gradient or an asymmetry that the structure's symmetry forbids. Where it makes a site's atoms differ, the largest is given. An NQR line leaves out the hyperfine field of that order, which would split it."], "caution": "Some of these results are doubtful; see the notes after them.", "structure": {"cell": {"a": 7.602, "c": 12.608}, "sites": [["La", "2a", 0, 0, 0], ["La", "2b", "1/3", "2/3", 0.2241], ["La", "6c", 0.1689, 0.8311, 0.7307], ["La", "6c", 0.4879, 0.5121, 0.991], ["C", "6c", 0.1657, 0.8343, 0.1084], ["N", "2b", "1/3", "2/3", 0.8695]], "relaxed_in": "r²SCAN", "starting_structure": "a calculated one from the Alexandria database"}, "values": {"sites": {"La1": {"Vzz_1e21_V_per_m2": -1.42, "asymmetry": 0.0, "isotope": "139La", "quadrupole_coupling_size_MHz": 7.09, "highest_NQR_line_MHz": 1.52}, "La2": {"Vzz_1e21_V_per_m2": -3.46, "asymmetry": 0.0, "isotope": "139La", "quadrupole_coupling_size_MHz": 17.3, "highest_NQR_line_MHz": 3.7}, "La3": {"Vzz_1e21_V_per_m2": -23.9, "asymmetry": 0.63, "isotope": "139La", "quadrupole_coupling_size_MHz": 119, "highest_NQR_line_MHz": 24.4}, "La4": {"Vzz_1e21_V_per_m2": -3.76, "asymmetry": 0.71, "isotope": "139La", "quadrupole_coupling_size_MHz": 18.7, "highest_NQR_line_MHz": 3.8}, "C": {"Vzz_1e21_V_per_m2": -0.32, "asymmetry": 0.28}, "N": {"Vzz_1e21_V_per_m2": 0.39, "asymmetry": 0.0, "Vzz_axis": "along c", "isotope": "14N", "quadrupole_coupling_size_MHz": 0.194, "highest_NQR_line_MHz": 0.146}}}, "ground_state": {"method": "r²SCAN", "program": "dft", "energy_above_hull_meV_per_atom": 72, "magnetic_order": "antiferromagnetic"}, "notes_on_the_results": {"notes": ["By Löwdin's projections in the DFT code, N's p orbital along the axis of Vzz holds 1.34 electrons, and the two across it 1.38 each on average. These counts move charge from anions to cations, so they compare only between sites with like neighbours, and to about 0.03 electron. In our tests an imbalance of under 0.2 electron followed the gradient poorly.", "At La1, La2, La3, La4 and C, a coarser mesh of k-points may change the gradient by up to a quarter, or by 0.04 × 10²¹ V/m² where it is small.", "The remaining notes are on the crystal's structure and ground state.", "Only some starts reach its moments, and DFT often gives such a metal moments that the real one lacks, so this one's may not be real."]}, "run_times": {"this_property": ["r²SCAN single point with electric field gradients (24 atoms, 405 k-points, spin-polarised): 14 min on 16 vCPUs (Intel Xeon).", "r²SCAN single point with electric field gradients on a coarser k-mesh as a check (24 atoms, 196 k-points, spin-polarised): 16 min on 4 vCPUs (Intel Xeon).", "r²SCAN single point, 2 runs (24 atoms, 196 k-points, spin-polarised): 5.1 to 16 min each on 16 vCPUs (Intel Xeon).", "Together these used 10 vCPU-hours."]}}